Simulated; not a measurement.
{"formula": "Rb2LiVBr6", "space_group": "C2/m", "property": "refractive index and optical absorption", "method": {"name": "r²SCAN+U+rVV10 by independent particles, moved to HSE06's gap, without excitons, local fields, phonons or spin–orbit coupling", "program": "dft", "known_error": "We have no test on magnets, and in our tests on 54 other crystals with direct gaps over 1.2 eV, it missed the refractive index measured below the gap by 3% on average."}, "notes": ["In a magnet one shift for all transitions is crude, and those within an ion's own shell, which colour many such crystals, are missing.", "The onsets share the error of HSE06's gap. In our tests on 44 magnetic insulators of 3d metals, HSE06 missed the measured gap, mostly an edge of absorption, by 0.7 eV on average, and was usually too wide.", "The remaining notes are on the crystal's structure and ground state.", "In our tests on five chlorides and bromides, the gap in r²SCAN with a U was up to 1.5 eV too narrow.", "r²SCAN+U+rVV10 can choose the wrong magnetic order, or give one to a crystal that really has none.", "With a U, an order of the d orbitals can distort a crystal far more than it really does."], "structure": {"cell": {"a": 12.657, "b": 7.33, "c": 6.323, "beta": 94.07}, "sites": [["Rb", "4i", 0.3307, 0, 0.2603], ["Li", "2a", 0, 0, 0], ["V", "2c", 0, 0, 0.5], ["Br", "4i", 0.1646, 0, 0.7613], ["Br", "8j", 0.0812, 0.2452, 0.2766]], "relaxed_in": "r²SCAN+U+rVV10 (U = 1 eV on V)", "starting_structure": "a calculated one, made by putting other elements into a structure from the Materials Project or the Crystallography Open Database and relaxing it with the learned potential PET-OMat"}, "values": {"refractive_index_at_long_wavelengths": 1.85, "electronic_permittivity": 3.42, "refractive_index_at_589_nm": 1.91, "refractive_index_at_589_nm_by_polarisation": {"at 38° from a": 1.89, "at 13° from b": 1.92, "at 36° from c": 1.93}, "birefringence_at_long_wavelengths": 0.022, "birefringence_at_589_nm": 0.034, "abbe_number": 14, "onset_of_direct_absorption_at_1_per_μm_eV": 2.79, "onset_above_band_gap_eV": 0.02, "onset_of_direct_absorption_at_10_per_μm_eV": 3.32, "direct_absorption_at_589_nm_per_μm": 0, "efficiency_of_an_ideal_solar_cell_0.5_μm_thick_by_direct_absorption_percent": 5.1}, "ground_state": {"method": "r²SCAN+U+rVV10", "program": "dft", "energy_above_hull_meV_per_atom": 0, "magnetic_order": "antiferromagnetic"}, "notes_on_the_results": {"notes": ["Every transition is moved up by 1.18 eV, which makes the least direct gap 2.77 eV, as in HSE06. That is also its band gap.", "The transition across r²SCAN+U+rVV10's least direct gap is forbidden or nearly so: its Kane energy 2|p|²/m is under 0.01 eV. The first transition at that point whose mean Kane energy is 1 eV or more lies 2.80 eV higher.", "Some polarisation reaches 1 per μm at 2.78 eV, and at 3.14 eV all of them do, a spread of 0.36 eV. The first polarisation lies at 26° from a and the last at 3° from b, 67° apart. In between, the strongest absorption falls back to 0.02 per μm, at 2.98 eV.", "Up to 10 eV, the mean ε₂, smoothed by 0.1 eV, has 5 peaks, of which the lowest in energy and the most prominent are 1.0 at 3.3 eV, 1.9 at 4.8 eV, 2.7 at 5.7 eV and 2.2 at 6.5 eV.", "Sunlight (AM1.5G) offers 3.3 mA/cm² above the band gap of 2.77 eV, of which a film 500 nm thick on a mirror, with no reflection at its front, absorbs 2.2. With only the radiative loss of a perfect absorber with that gap, a film's efficiency would be 5.1%.", "The remaining notes are on the crystal's structure and ground state.", "The crystal's relaxation began in space group P-3m1 with 10 atoms in the primitive cell, and didn't keep that symmetry."]}, "run_times": {"this_property": ["HSE06 single point with band energies (20 atoms, 18 k-points, bands at 9 k-points, spin-polarised): 49 s on 32 vCPUs (Intel Xeon).", "r²SCAN+U+rVV10 single point with independent-particle optics (20 atoms, 72 k-points, 36-point k-mesh for the optics, 189 bands, k·p interpolation between the k-points, spin-polarised): 1.7 min on 16 vCPUs (Intel Xeon).", "r²SCAN+U+rVV10 single point with independent-particle optics (20 atoms, 72 k-points, 1 k-point for the optics, 48 empty bands, spin-polarised): 95 s on 16 vCPUs (Intel Xeon).", "Together these used 79 vCPU-minutes."]}}